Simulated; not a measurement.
{"formula": "FePt6Ga", "space_group": "P4/mmm", "property": "magnetocrystalline anisotropy and orbital moments", "method": {"name": "r²SCAN with spin–orbit coupling, in the projected form, by second variation, summed by tetrahedra", "program": "dft", "known_error": "On 20 ferromagnetic metals in our tests, given their measured structures and orders, it had the measured easy direction for 16 and the anisotropy constant within a factor of two for 10, but another order can reverse its sign. r²SCAN has no unique form for spins that can tilt. On 60 random magnets with small cells, in the DFT code but with smearing, older PAW data and coarser k-meshes, the spin–orbit part in its multicollinear form, which we trust less, differed from the projected form's by a median of 21%, and had the other sign for 6. In the projected form, second variation came within 10% of self-consistent runs for 56 of the 58 of those that had both."}, "notes": ["In the calculated order, spins are opposed in half of the Fe–Fe pairs at 3.89 Å and in all at 5.50 Å. The real crystal's pattern can be another.", "With so heavy an element, second variation can be a third off a self-consistent result.", "The anisotropy is for 0 K, and includes the dipolar energy. We haven't tested the orbital moments against measurements.", "An element's sites are numbered as they come in the structure.", "The remaining notes are on the crystal's structure and ground state.", "r²SCAN puts the magnetic metals Cr, Fe and Co too low in energy beside many of their compounds, so one that has been made can seem unstable, most of all where that element is among its competing phases.", "r²SCAN can give a metal moments that are too large, or that the real one lacks, and can choose the wrong order."], "values": {"anisotropy_constant_MJ_per_m3": 0.37, "anisotropy_energy_meV_per_magnetic_atom": 0.27, "easy_axis": "a", "hard_axis": "b", "direction_is_clear_of_the_k_point_error": true, "orbital_moments_μB": {"spins along a": {"Fe": 0.05, "Pt3": 0.013}, "spins along c": {"Fe": 0.04, "Pt3": 0.011}}}, "structure": {"cell": {"a": 3.892, "c": 7.816}, "sites": [["Fe", "1a", 0, 0, 0], ["Pt", "1c", 0.5, 0.5, 0], ["Pt", "1d", 0.5, 0.5, 0.5], ["Pt", "4i", 0, 0.5, 0.2472], ["Ga", "1b", 0, 0, 0.5]], "relaxed_in": "r²SCAN", "starting_structure": "a calculated one from the Alexandria database"}, "ground_state": {"method": "r²SCAN", "program": "dft", "energy_above_hull_meV_per_atom": 9, "magnetic_order": "antiferromagnetic"}, "notes_on_the_results": {"notes": ["Spin–orbit coupling is added to the collinear state by second variation. In r²SCAN the spin moments within atomic spheres are Fe ±3.64; Pt3 ±0.10 and 0.00 μB.", "The easiest direction is a. Spins along c cost 0.274 meV per magnetic atom more, and along b, the hardest, 0.700. The barrier between the first two is K = 0.370 MJ/m³, to within about 0.036 from the k-points and how they are summed. The order has less symmetry than the crystal, and this is for the domain whose spins are reversed by the shortest step along b and kept by that along a.", "In meV per magnetic atom, the energy along c less that along a is made of +0.231 from spin–orbit coupling in second variation with smearing, +0.021 from removing the smearing and +0.022 from the dipolar fields between the atoms (without a sample's shape). Half the change in each element's spin–orbit energy is Fe +0.219, Pt +0.285, Ga +0.011. That splits what two elements cause together equally between them, and would add up to the first part if second order were exact. Here the shares add up to +0.515, which is far from it, so they are at best a rough guide to which element causes the anisotropy.", "Orbital moments are means over a site's atoms, projected on orthogonalised (Löwdin) atomic orbitals, in second variation, and positive where parallel to the atom's spin.", "The dipolar part is summed over the spin density of the run without spin–orbit coupling. It leaves out each atom's field on itself, taking an atom to be all the points that lie nearest to it.", "In its projected form, r²SCAN sees the spin density only along the direction that is being tested, so a tilt of the spins away from that direction has no exchange field.", "By the DFT code's own check, second variation's spin–orbit part may be off even in sign, through terms of higher order in the coupling or too coarse a k-mesh.", "The finest k-mesh has 4,050 points. The directions' energies are summed on it by tetrahedra, which have no smearing but converge more slowly with the k-mesh. The density, the spin and orbital moments and the elements' shares have a Gaussian smearing of 0.1 eV. The PAW data and the cutoff, of 627 eV, are the defaults of the DFT code."]}, "run_times": {"this_property": ["r²SCAN single point (16 atoms, 150 k-points, spin-polarised): 49 s on 8 vCPUs (Intel Xeon).", "NumPy and SciPy, dipolar sum over the spin density: 8 s on 8 vCPUs (Intel Xeon).", "r²SCAN single point with force-theorem magnetic anisotropy, continued from the converged state, 2 runs (16 atoms, 150 k-points, spin-polarised): 8.4 min (1,200-point k-mesh for the non-self-consistent bands) and 13 min (4,050-point k-mesh for the non-self-consistent bands) on 8 vCPUs (Intel Xeon).", "Together these used 3.0 vCPU-hours."]}}